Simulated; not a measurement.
{"formula": "RbTl2TaCl8", "space_group": "P2/m", "property": "electric field gradients and quadrupole couplings", "method": {"name": "r²SCAN+rVV10", "program": "dft", "known_error": "In our tests on 74 crystals, 83 quadrupole couplings of various elements lay typically 10% from the measured ones, and within 25% four times in five, though small ones can be far off."}, "notes": ["The gradients are for atoms at rest. Vzz is the tensor's principal value of largest size. A coupling is the size of eQVzz/h, for the isotope's tabulated quadrupole moment Q (Stone, IAEA, INDC(NDS)-0833, 2021). A site's number counts its element's sites in the structure's order.", "Spin–orbit coupling is left out, which can move the gradients at and beside Tl and Ta. In our tests it moved some heavy elements' by next to nothing, and Bi's in Bi₂Se₃ by over half.", "We haven't compared a gradient at Tl with measurement, so the known error doesn't cover it.", "The remaining notes are on the crystal's structure and ground state.", "The gap of a halide in r²SCAN+rVV10 is typically 25 to 35% too narrow, by our tests."], "caution": "The crystal's structure or ground state is in some doubt; see the notes after the results.", "structure": {"cell": {"a": 5.801, "b": 9.441, "c": 7.208, "beta": 109.33}, "sites": [["Rb", "1a", 0, 0, 0], ["Tl", "2l", 0.5, 0.2304, 0.5], ["Ta", "1b", 0, 0.5, 0], ["Cl", "2m", 0.4048, 0, 0.7296], ["Cl", "2n", 0.4114, 0.5, 0.1935], ["Cl", "4o", 0.0698, 0.321, 0.7934]], "relaxed_in": "r²SCAN+rVV10", "starting_structure": "a calculated one from the Alexandria database"}, "values": {"sites": {"Rb": {"Vzz_1e21_V_per_m2": -4.35, "asymmetry": 0.04, "isotope": "87Rb", "quadrupole_coupling_size_MHz": 14.0, "highest_NQR_line_MHz": 7.02}, "Tl": {"Vzz_1e21_V_per_m2": 19.6, "asymmetry": 0.66}, "Ta": {"Vzz_1e21_V_per_m2": -10.9, "asymmetry": 0.21, "isotope": "181Ta", "quadrupole_coupling_size_MHz": 836, "highest_NQR_line_MHz": 178}, "Cl1": {"Vzz_1e21_V_per_m2": -2.28, "asymmetry": 0.6, "Vzz_axis": "at 74° to its shortest bond (to Tl)", "isotope": "35Cl", "quadrupole_coupling_size_MHz": 4.5, "highest_NQR_line_MHz": 2.38}, "Cl2": {"Vzz_1e21_V_per_m2": 6.59, "asymmetry": 0.24, "Vzz_axis": "towards a neighbouring Ta", "isotope": "35Cl", "quadrupole_coupling_size_MHz": 13.0, "highest_NQR_line_MHz": 6.57}, "Cl3": {"Vzz_1e21_V_per_m2": 8.37, "asymmetry": 0.12, "Vzz_axis": "towards a neighbouring Ta", "isotope": "35Cl", "quadrupole_coupling_size_MHz": 16.5, "highest_NQR_line_MHz": 8.29}}}, "ground_state": {"method": "r²SCAN+rVV10", "program": "dft", "energy_above_hull_meV_per_atom": 80, "magnetic_order": "none"}, "notes_on_the_results": {"notes": ["By Löwdin's projections, Cl1's p orbital along the axis of Vzz holds 1.90 electrons, and the two across it 1.83 each on average; Cl2's p orbital along the axis of Vzz holds 1.69 electrons, and the two across it 1.80 each on average; Cl3's p orbital along the axis of Vzz holds 1.69 electrons, and the two across it 1.84 each on average. These counts move charge from anions to cations, so they compare only between sites with like neighbours, and to about 0.03 electron. In our tests an imbalance of under 0.2 electron followed the gradient poorly.", "The remaining notes are on the crystal's structure and ground state.", "The crystal's strongest bonds, judged by their lengths, formed layers before its relaxation, and now form a three-dimensional network."]}, "run_times": {"this_property": ["r²SCAN+rVV10 single point with electric field gradients (12 atoms, 120 k-points): 8 s on 16 vCPUs (Intel Xeon).", "r²SCAN+rVV10 single point (12 atoms, 120 k-points): 14 s on 16 vCPUs (Intel Xeon).", "Together these used 5.9 vCPU-minutes."]}}